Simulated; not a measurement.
{"material": "amorphous Si₆₄P₂₃Al₁₃ oxide", "family": "silicate glasses and oxynitrides", "design": {"base": "Si", "second": "P", "second_percent": 23, "third": "Al", "third_percent": 13, "fourth": null, "fourth_percent": 0, "nitrogen": 0}, "nominal_atomic_percent": {"Al": 4.26, "O": 67.21, "P": 7.54, "Si": 20.98}, "method": "One cell of this glass, which learned potentials quenched from the melt and DFT then relaxed. One cell's values scatter about the glass's. Springs kept the hot anions from pairing. So fast a quench leaves more disorder than a real glass has, and the composition may really crystallise or unmix. VASP then calculated the cells in r²SCAN+rVV10 at one k-point, without spin. A cell counts as relaxed if no force is over 0.15 eV/Å. A learned potential proposes how the ions follow a strain or a field, and directions in which it slides are pinned. That can leave one cell's modulus a fifth too high. The moduli are Voigt's averages, an upper bound. Neighbours are counted within 1.32 times the cation's usual distance to its three nearest anions, and their means are over the cations. The mean bond length averages each kind of bond's median. The formation energy is from the elements' crystals and molecules, whose runs had their own cutoff and k-meshes, with no correction. The electrons' responses are plain r²SCAN's. The spectrum is of independent electrons on a finer mesh, with the empty bands raised by HSE06's shift. Tauc's line is fitted where α is 30,000 to 200,000 per cm, and no gap is given where it ends well below the cells' lowest transitions. The index is at 633 nm, from ε∞ in a finite field, with that spectrum's dispersion.", "check_against_measurements": {"summary": "Against measurements on dense films and bulk glasses of oxides and oxynitrides, this method's mean error, and its root-mean-square error in a change, were: density 1% low and 5% (45 cases); Young's modulus 18% low and 21% (29 cases); index 1% high and 3% (34 cases); dielectric constant κ 3% low and 37% (76 cases); Tauc gap 13% low and 23% (31 cases, and 1 with no value). Over amorphous materials of all sorts, they were 1% high and 2% for 50 bond lengths, and 1% high and 13% for 53 coordination numbers. No formation energy or thermal conductivity was compared.", "properties": {"density": {"bar": "met", "least_change_taken_as_resolved": "12%"}, "Young's modulus": {"bar": "missed, with an error in a change of 21% (23% among films), against a bar of 11% and 64% for predicting no change", "least_change_taken_as_resolved": "26%"}, "refractive index": {"bar": "missed, with an error in a change of 4.1% among films, against a bar of 3.5% and 19% for predicting no change", "least_change_taken_as_resolved": "7%"}, "dielectric constant κ": {"bar": "missed, with an error in a change of 37% (45% among films), against a bar of 15% and 90% for predicting no change", "least_change_taken_as_resolved": "57%"}, "Tauc gap": {"bar": "missed, with an error in a change of 23%, against a bar of 9% and 39% for predicting no change", "least_change_taken_as_resolved": "26%"}, "mean bond length": {"bar": "missed, with an error in a change of 2.7% among films, against a bar of 2% and 22% for predicting no change", "least_change_taken_as_resolved": "4%"}, "mean coordination number": {"bar": "missed, with an error in a change of 13% (15% among films), against a bar of 10% and 69% for predicting no change", "least_change_taken_as_resolved": "17%"}}}, "atoms_in_the_cell": {"Al": 4, "O": 68, "P": 8, "Si": 21}, "density_g_per_cm3": 2.195, "youngs_modulus_gpa": 44.606, "mean_coordination": 4.03, "mean_bond_length_angstrom": 1.616, "formation_energy_ev_per_atom": -2.788, "bulk_modulus_gpa": 27.467, "shear_modulus_gpa": 18.142, "failures": [], "structure_from_the_learned_potential": {"cubic_cell_side_angstrom": 11.559, "positions_angstrom": {"Al": [[0.805, 9.426, 4.207], [11.41, 0.858, 9.364], [5.342, 6.242, 8.872], [6.936, 6.056, 1.616]], "O": [[7.021, 4.413, 2.197], [11.024, 0.9, 11.13], [3.805, 11.122, 2.536], [8.97, 9.249, 8.166], [0.638, 8.862, 5.79], [0.587, 3.337, 0.078], [2.835, 3.821, 4.708], [6.791, 1.788, 2.699], [8.551, 11.534, 3.579], [5.408, 10.145, 0.907], [9.765, 8.672, 1.429], [2.292, 7.721, 7.511], [4.355, 4.77, 10.745], [6.474, 3.523, 4.636], [2.882, 6.539, 0.302], [4.061, 11.03, 5.111], [1.398, 1.029, 1.117], [4.665, 3.26, 2.841], [5.331, 6.207, 0.978], [1.987, 5.604, 6.101], [11.04, 5.179, 10.056], [9.873, 8.178, 10.474], [1.965, 10.252, 7.587], [1.978, 4.326, 9.621], [1.783, 10.843, 3.981], [6.481, 5.01, 9.185], [7.016, 7.13, 3.063], [10.456, 1.2, 4.634], [7.652, 9.153, 11.399], [10.019, 11.475, 9.065], [2.966, 1.419, 3.884], [1.196, 3.243, 6.517], [0.126, 10.435, 0.956], [0.014, 2.728, 9.05], [5.968, 7.411, 7.599], [0.365, 4.498, 4.461], [7.293, 3.702, 7.112], [2.189, 3.246, 2.179], [0.658, 8.448, 2.753], [8.207, 6.696, 0.583], [1.612, 0.319, 9.486], [7.885, 1.62, 5.678], [0.466, 0.754, 7.465], [4.854, 7.126, 10.282], [9.57, 6.726, 8.389], [5.124, 0.593, 8.644], [7.571, 11.518, 8.142], [4.582, 8.714, 2.888], [6.323, 8.462, 5.222], [2.957, 0.977, 7.351], [8.898, 4.165, 9.117], [11.515, 8.609, 8.379], [5.273, 2.134, 6.522], [8.808, 7.774, 4.787], [10.611, 0.874, 2.015], [6.151, 10.739, 3.192], [7.036, 2.304, 9.343], [7.732, 11.379, 1.219], [4.03, 2.941, 8.781], [10.923, 4.702, 7.522], [3.054, 2.571, 11.247], [9.494, 11.271, 6.487], [6.708, 6.25, 5.429], [10.079, 2.351, 6.89], [10.797, 10.266, 3.423], [4.247, 7.039, 5.802], [3.935, 5.671, 7.986], [6.604, 11.471, 10.546]], "P": [[3.199, 11.438, 4.011], [1.491, 4.321, 5.362], [4.26, 6.268, 11.444], [5.736, 7.305, 6.117], [0.002, 0.413, 0.869], [4.972, 10.026, 2.415], [1.786, 0.177, 7.961], [7.431, 7.425, 4.476]], "Si": [[10.114, 0.205, 3.436], [11.364, 3.156, 7.383], [11.091, 9.285, 2.026], [1.144, 8.826, 7.297], [3.211, 2.94, 3.386], [8.845, 8.093, 0.18], [0.517, 3.971, 10.16], [7.255, 0.268, 2.687], [4.367, 1.707, 7.792], [3.095, 6.467, 6.919], [7.37, 3.795, 8.726], [9.999, 8.217, 8.857], [9.031, 10.854, 7.989], [1.858, 2.597, 0.764], [6.859, 10.488, 0.197], [3.402, 3.675, 10.071], [9.438, 1.224, 5.927], [10.028, 5.246, 8.767], [6.635, 0.731, 9.186], [6.285, 3.303, 3.045], [6.72, 2.718, 5.992]]}}, "structure_relaxed_by_dft": {"cubic_cell_side_angstrom": 11.544, "positions_angstrom": {"Al": [[0.818, 9.384, 4.208], [11.389, 0.867, 9.348], [5.332, 6.243, 8.85], [6.937, 6.042, 1.617]], "O": [[6.988, 4.391, 2.181], [11.015, 0.881, 11.111], [3.837, 11.155, 2.556], [8.932, 9.245, 8.162], [0.629, 8.833, 5.793], [0.585, 3.329, 0.069], [2.814, 3.821, 4.705], [6.789, 1.768, 2.733], [8.571, 11.499, 3.564], [5.393, 10.153, 0.91], [9.742, 8.686, 1.445], [2.289, 7.711, 7.525], [4.392, 4.75, 10.705], [6.466, 3.539, 4.634], [2.891, 6.444, 0.309], [4.121, 11.106, 5.115], [1.403, 1.025, 1.102], [4.649, 3.202, 2.857], [5.355, 6.212, 0.939], [1.977, 5.595, 6.104], [11.039, 5.197, 10.032], [9.852, 8.184, 10.471], [1.943, 10.243, 7.58], [1.986, 4.325, 9.604], [1.849, 10.76, 4.018], [6.495, 5.036, 9.165], [6.99, 7.115, 3.059], [10.462, 1.218, 4.626], [7.627, 9.122, 11.417], [10.006, 11.458, 9.048], [2.878, 1.412, 3.881], [1.189, 3.248, 6.515], [0.141, 10.417, 0.96], [0.01, 2.735, 9.04], [5.936, 7.42, 7.582], [0.346, 4.502, 4.473], [7.292, 3.68, 7.116], [2.178, 3.249, 2.169], [0.663, 8.414, 2.753], [8.22, 6.67, 0.594], [1.611, 0.338, 9.465], [7.88, 1.62, 5.646], [0.462, 0.761, 7.445], [4.811, 7.121, 10.255], [9.527, 6.723, 8.392], [5.111, 0.582, 8.623], [7.571, 0.009, 8.102], [4.538, 8.726, 2.875], [6.301, 8.454, 5.205], [2.946, 0.967, 7.329], [8.895, 4.145, 9.126], [11.484, 8.596, 8.379], [5.271, 2.127, 6.501], [8.783, 7.758, 4.777], [10.619, 0.866, 2.008], [6.174, 10.688, 3.185], [6.997, 2.312, 9.353], [7.72, 11.378, 1.206], [4.023, 2.931, 8.747], [10.891, 4.706, 7.506], [3.063, 2.57, 11.227], [9.493, 11.251, 6.462], [6.682, 6.247, 5.426], [10.053, 2.344, 6.896], [10.827, 10.264, 3.428], [4.221, 7.047, 5.79], [3.941, 5.65, 7.959], [6.605, 11.423, 10.504]], "P": [[3.216, 11.443, 4.027], [1.476, 4.322, 5.361], [4.268, 6.233, 11.417], [5.711, 7.306, 6.103], [0.014, 0.404, 0.859], [4.967, 10.028, 2.415], [1.775, 0.181, 7.943], [7.411, 7.412, 4.466]], "Si": [[10.131, 0.211, 3.437], [11.338, 3.16, 7.375], [11.088, 9.268, 2.03], [1.132, 8.812, 7.303], [3.178, 2.93, 3.389], [8.838, 8.08, 0.198], [0.52, 3.978, 10.143], [7.266, 0.254, 2.691], [4.357, 1.693, 7.762], [3.083, 6.46, 6.913], [7.362, 3.793, 8.731], [9.966, 8.214, 8.854], [9.016, 10.848, 7.965], [1.861, 2.595, 0.754], [6.849, 10.473, 0.194], [3.412, 3.667, 10.044], [9.43, 1.225, 5.912], [10.004, 5.246, 8.759], [6.621, 0.734, 9.166], [6.268, 3.284, 3.05], [6.717, 2.716, 5.979]]}}, "run_times": ["melt and quench on the learned potential PET-MAD-S 1.6 (with VASP's single points, to correct its pressure), 6 runs (100 to 101 atoms): 6,013 to 10,061 s each on 4 vCPUs (AMD EPYC, Intel Xeon).", "r²SCAN+rVV10 relaxation in VASP, 6 runs (100 to 101 atoms): 260 to 424 s each on 16 vCPUs (AMD EPYC, Intel Xeon).", "r²SCAN response to a field in VASP, 4 runs (100 to 101 atoms): 620 to 3,693 s each on 16 vCPUs (AMD EPYC, Intel Xeon).", "r²SCAN+rVV10 force constants in VASP, 4 runs (100 to 101 atoms): 391 to 942 s each on 16 vCPUs (AMD EPYC).", "r²SCAN+rVV10 elastic constants in VASP, 6 runs (100 to 101 atoms): 615 to 5,719 s each on 16 vCPUs (AMD EPYC, Intel Xeon).", "HSE06 levels in VASP, 4 runs (100 to 101 atoms): 122 to 150 s each on 16 vCPUs (AMD EPYC, Intel Xeon).", "r²SCAN optical spectrum in VASP, 4 runs (100 to 101 atoms): 339 to 977 s each on 16 vCPUs (AMD EPYC, Intel Xeon).", "r²SCAN response to a field in VASP (again, by damped steps, as the Born charges had missed their sum rule), 2 runs (100 to 101 atoms): 1,234 to 1,350 s each on 16 vCPUs (AMD EPYC)."]}